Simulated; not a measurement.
{"formula": "Ba3(PO4)2", "space_group": "P2_1/c", "property": "Bader charges", "method": {"name": "r²SCAN, with Bader's analysis of the density", "program": "our DFT code", "known_error": "In our tests on over 100 crystals, our DFT code's and VASP's mean charges of an element differed by 0.01 e in the median, and by about 0.3 e at most, in perchlorates, where our DFT code's match a calculation with all the electrons."}, "notes": ["A Bader charge is not an oxidation state: in a salt it's usually smaller, and in an alloy it also counts how the atoms share the space.", "Our own script averages the atoms' charges, and gives any maximum of the density on a bond between two like atoms of a non-metal or metalloid to those atoms.", "The remaining notes are on the crystal's structure and ground state.", "The gap in r²SCAN is typically 20 to 30% too narrow, by our tests."], "structure": {"cell": {"a": 5.75, "b": 10.293, "c": 10.389, "beta": 121.67}, "sites": [["Ba", "2a", 0, 0, 0], ["Ba", "4e", 0.1153, 0.1367, 0.6718], ["P", "4e", 0.3041, 0.6819, 0.2594], ["O", "4e", 0.1597, 0.6213, 0.3358], ["O", "4e", 0.217, 0.6038, 0.1137], ["O", "4e", 0.2198, 0.6739, 0.7214], ["O", "4e", 0.3837, 0.1751, 0.1332]], "relaxed_in": "r²SCAN", "starting_structure": "a guess, made by putting other elements into another crystal's structure, and relaxing or resizing it with learned potentials"}, "values": {"mean_charges_e": {"Ba": 1.67, "P": 3.85, "O": -1.59}, "mean_basin_volumes_Å3": {"Ba": 27.1, "P": 2.9, "O": 19.0}}, "ground_state": {"method": "r²SCAN", "program": "our DFT code", "energy_above_hull_meV_per_atom": 120, "magnetic_order": "none"}, "notes_on_the_results": {"notes": ["The basins leave out 8% of the cell, where the density is under 0.001 electrons per bohr³.", "The remaining notes are on the crystal's structure and ground state.", "The crystal lies 120 meV per atom above another structure of this formula, a measured one (COD 1544726) in space group R-3m."]}, "run_times": {"this_property": ["Our DFT code, r²SCAN single point with Bader charges (26 atoms, 84 k-points): 21 s on 16 vCPUs (AMD EPYC)."]}}